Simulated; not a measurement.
{"step": "HCOOH* → HCOO* + H*", "covered_by": "(Cp)*, 3 in the cell, or 1.9 a nm²", "abbreviations": {"Cp": "cyclopentadienyl, C5H5"}, "face": "Ru(0001)", "about": "Part of a network of reactions for the thermal atomic layer deposition of Ru on itself. The slab was cut from the crystal at rev-vdW-DF2's lattice (a = 2.711, c = 4.276 Å), and is 6.4 Å thick, with its lowest 50% of atoms held. In rev-vdW-DF2's tests of this slab with Cl, CO and an adatom, a finer k-mesh than the energies' moved an energy of adsorption by up to 0.01 eV (0.5%), a wider cell (where the site was the same) by 0.01 eV (0.6%), and more held layers by 0.07 eV (3.3%), where the percentages are of those energies' mean size.", "method": "Plane-wave PAW DFT in our DFT code. rev-vdW-DF2 made the structures and vibrations, from starts that learned potentials proposed, and r²SCAN+rVV10, optB88-vdW and RPBE are single points on those structures. optB88-vdW is close kin to rev-vdW-DF2, so their agreement shows little. RPBE has no dispersion, so it binds large fragments too weakly, to the slab and to each other. A star marks what is adsorbed. Energies are electronic, with no zero-point energy unless they say so. PET-MAD ran with D3 dispersion. The slab is Ru100, with its lowest 50 atoms held, in a cell of 1.59 nm² by 25 Å, with a dipole correction. Its k-mesh is 2×2 shifted for structures and 3×3 shifted for energies, which are extrapolated from a Gaussian smearing of 0.2 eV. Each energy had a search for lower electronic states. rev-vdW-DF2's also tested for a magnet, and the other methods have spin only where it found one. In a bond or a structure the slab's atoms are marked (s) and the layer's (l), and z is from the slab's highest atom under the layer alone. Atoms count as bonded within 1.22 times the sum of their covalent radii plus 0.1 Å, and hollows of different stacking aren't told apart. Wavenumbers are with the slab held still, so by the reduced mass the stretch of a bond to one of its atoms is too low, by up to about half where that atom is much the lighter. The layer is held still too, so the stretch of a heavy atom's bond to one of its light atoms can be several times too low. The layer's copies are spectators, and whatever the equation names is added to them. Every structure has that same count, which stay whole on the slab but are arranged anew, and its energy is taken against the layer alone, as its own search arranged it, which needn't be the lowest way. What is added can squeeze the spectators into the rest of a small cell, which can cost more than on a wide face at this coverage. Only a metal atom that is added, bare or in a complex, may bond to spectators, and not if one of its ligands is their like. Any other bond to one counts as another species, and so as another step. Whether such a layer would form, or last at a process's temperature, isn't tested here. Each reactant and product is at its lowest found, in a cell of its own with the whole layer.", "the_layer_alone_in_rev-vdW-DF2": {"copies_by_their_bonds": {"C to 1 Ru (×5)": 3}}, "search": "The learned potential PET-MAD began 18 scans and 40 guesses with the bonds half made, tried tops in 64 further arrangements of the spectators, and refined the lowest. DFT tried 3 of its lowest paths, and a lower one may exist. Moves between sites, of the spectators too, are taken to be faster than the step.", "known_errors": ["Against 15 barriers of small molecules on Ru, Rh, Ir and NiAl, derived from measurements (three are those of functionals that match molecular beams, one of them RPBE), the mean absolute error was 0.41 eV (46% of the mean size) in rev-vdW-DF2, 0.50 (55%) in r²SCAN+rVV10, 0.35 (39%) in optB88-vdW and 0.16 (18%) in RPBE. On average rev-vdW-DF2 put the 7 from the gas 0.56 eV (77%) too low, the 5 splittings on the surface 0.29 eV (31%) too low and the 3 recombinations 0.28 eV (22%) too high. In rev-vdW-DF2, 29 differences between them of over 0.2 eV (0.87 on average) were 58% off, and 86% had the right sign. So rev-vdW-DF2 missed our pass mark (0.2 eV and 25%, with differences under 50% off and 85% right in sign). RPBE met it. Trends between faces are barely tested. No measured case had a halogen, a precursor or a large ligand, or was on Mo or a silicide.", "That check is of clean faces. Among spectators only two values were checked, water's binding among O on Ru and CO's barrier to burning among O on Rh (with 0.44 of a layer, against the measured 0.5), and the mean absolute error was 0.18 eV (20% of the mean size) in rev-vdW-DF2, 0.33 (37%) in r²SCAN+rVV10, 0.18 (21%) in optB88-vdW and 0.27 (30%) in RPBE. These are too few for a pass.", "A lower arrangement may exist. A fragment that is no step's reactant has seldom had such a start.", "It found one for 1 of the 2 that had none.", "In 14 random cases with no spin in the narrower cells, VASP's r²SCAN+rVV10 gave the saddles' heights over their two ends within 0.008 eV of this program's on average (1.0% of their mean size), and 0.04 eV at worst."], "outcome": "The top is a saddle that was converged on DFT's forces, with a negative curvature along its mode. DFT relaxations from its two sides gave the structures before and after it. Those could stop at 0.05 eV/Å, so either may be a shelf and no true minimum.", "top_above_the_reactants_eV": {"covered": {"optB88-vdW": 0.13}, "clean": {"rev-vdW-DF2": 0.31, "r²SCAN+rVV10": 0.32, "optB88-vdW": 0.33, "RPBE": 0.39}}, "top_above_the_free_molecule_eV": {"covered": {"rev-vdW-DF2": -0.62, "r²SCAN+rVV10": -0.79, "optB88-vdW": -0.66, "RPBE": 0.25, "range": "1.04 eV, 179% of their mean size (0.17 eV without RPBE)", "signs": "differ, but only by RPBE's"}, "clean": {"rev-vdW-DF2": -0.53, "r²SCAN+rVV10": -0.7, "optB88-vdW": -0.54, "RPBE": 0.2}}, "top_above_the_products_eV": {"covered": {"rev-vdW-DF2": 1.5, "r²SCAN+rVV10": 1.7, "optB88-vdW": 1.49, "RPBE": 1.29, "range": "0.41 eV, 27% of their mean size (0.21 eV without RPBE)"}, "clean": {"rev-vdW-DF2": 1.39, "r²SCAN+rVV10": 1.55, "optB88-vdW": 1.39, "RPBE": 1.24}}, "reaction_energy_eV": {"covered": {"rev-vdW-DF2": -1.38, "optB88-vdW": -1.36, "signs": "agree"}, "clean": {"rev-vdW-DF2": -1.07, "r²SCAN+rVV10": -1.23, "optB88-vdW": -1.06, "RPBE": -0.86}}, "rise_of_the_top_from_the_clean_face_eV": {"rev-vdW-DF2": -0.1, "r²SCAN+rVV10": -0.09, "optB88-vdW": -0.13, "RPBE": 0.05, "range": "0.18 eV, of values near zero (0.04 eV without RPBE)", "signs": "differ, but only by RPBE's"}, "rates": {"about": "By transition-state theory, at kT/h over the highest in free energy of the top and the two sides, with no tunnelling, diffusion or count of equivalent paths. Where two fragments meet, a constant is per site, and is to be multiplied by both coverages. The adsorbate's atoms vibrate harmonically on a rigid slab, with imaginary modes and those under 50 cm⁻¹ raised to that, which understates the entropy of what is loosely bound. They leave out the layer's own vibrations and the entropy of its arrangements.", "°C": [200, 300, 400], "forward": {"rev-vdW-DF2_zero_point_change_to_the_top_eV": -0.16, "rev-vdW-DF2_prefactor_over_the_top_at_300_°C_per_s": "7.6e+12", "log10_rate_constant_per_s": {"rev-vdW-DF2": [13.0, 13.1, 13.1], "r²SCAN+rVV10": [13.0, 13.1, 13.1], "optB88-vdW": [13.0, 13.1, 13.1], "RPBE": [12.7, 12.8, 12.9], "range": [0.3, 0.3, 0.2], "range_without_RPBE": [0.0, 0.0, 0.0]}}, "backward": {"rev-vdW-DF2_zero_point_change_to_the_top_eV": -0.08, "rev-vdW-DF2_prefactor_over_the_top_at_300_°C_per_s": "3.7e+13", "log10_rate_constant_per_s": {"rev-vdW-DF2": [-1.9, 0.9, 2.9], "r²SCAN+rVV10": [-3.9, -0.7, 1.5], "optB88-vdW": [-1.6, 1.1, 3.1], "RPBE": [0.6, 3.0, 4.6], "range": [4.5, 3.7, 3.1], "range_without_RPBE": [2.3, 1.8, 1.6]}}, "from_the_gas": {"about": "Of an ideal gas that is trapped at every collision, and then either leaves or takes this step, on 15 sites a nm². It assumes a free way to where the path begins, which may be a ready hole in the layer, so the real chance may be orders of magnitude lower.", "collisions_per_site_and_s_at_10_Pa": [12000.0, 11000.0, 10000.0], "log10_chance_per_collision_if_the_way_in_is_free": {"rev-vdW-DF2": [0.0, 0.0, 0.0], "r²SCAN+rVV10": [0.0, 0.0, 0.0], "optB88-vdW": [0.0, 0.0, 0.0], "RPBE": [-5.0, -4.7, -4.5], "range": [5.0, 4.7, 4.5], "range_without_RPBE": [0.0, 0.0, 0.0]}}}, "in_rev-vdW-DF2": {"apart": {"HCOOH*": "O to 1 Ru", "H*": "H to 3 Ru", "HCOO*": "O to 1 Ru (×2)"}, "along_the_path": {"before": {"parting_O4–H5_Å": 1.05, "bonded": "O to 1 Ru"}, "top": {"eV_against_the_top_on_the_structures_mesh": 0.0, "parting_O4–H5_Å": 1.32, "bonded": "O to 1 Ru"}, "after": {"eV_against_the_top_on_the_structures_mesh": -1.05, "parting_O4–H5_Å": 2.67, "bonded": "O to 1 Ru (×2); H to 2 Ru"}}, "at_the_top": {"bonds_to_the_slab_Å": {"O1–Ru(s)": [2.15]}, "own_bonds_Å": {"O1–C2": 1.26, "C2–H3": 1.11, "C2–O4": 1.28}, "bader_charge_e": -0.41, "bader_charges_e": {"O1": -1.14, "H3": 0.06, "O4": -1.09, "H5": 0.19}, "work_function_eV": {"the_layer_alone": 3.97, "with_it": 3.91}, "wavenumbers_cm-1": "1046i 76 88 123 228 285 286 653 678 896 962 1283 1335 1553 2900", "to_the_nearest_spectators_Å": ["C2–H(l) 2.66", "O4–H(l) 2.73", "O4–H(l) 3.36"], "structure_Å": "O1 0.00 0.00 2.12; C2 -0.01 -0.93 2.96; H3 -0.07 -0.63 4.03; O4 0.03 -2.19 2.75; H5 0.08 -2.41 1.44; Ru(s) 0.04 -0.17 -0.03; H(l) 2.61 -1.05 2.54; H(l) -1.72 -4.28 2.56; H(l) 3.08 -3.56 2.52"}}, "notes": ["Some of the clean face's values are from a cell of another width."], "doubts": ["The barrier to getting through the layer from the gas has no estimate here, and may be what limits this step."], "run_times": ["a search for a fragment's layers with the learned potential PET-MAD (180 atoms): 3,117 s on 16 vCPUs (AMD EPYC).", "anneals by molecular dynamics, and relaxations with a learned potential, and not DFT (130 atoms): 112 s on one shared H100.", "relaxations with a learned potential, and not DFT (130 atoms): 1 s on one shared H100.", "rev-vdW-DF2 relaxation of a slab in our DFT code, 4 runs (130 atoms): 353 to 556 s each on 16 vCPUs (AMD EPYC).", "rev-vdW-DF2 single point on a slab in our DFT code, with a search for lower electronic states, 3 runs (130 to 135 atoms): 96 to 1,245 s each on 16 vCPUs (AMD EPYC, Intel Xeon).", "a search for a fragment's poses with the learned potential PET-MAD (105 atoms): 618 s on 16 vCPUs (AMD EPYC).", "a search for a step's saddles with the learned potential PET-MAD, 2 runs (105 to 135 atoms): 1,256 to 1,707 s each on 16 vCPUs (AMD EPYC, Intel Xeon).", "a search for a fragment's poses among spectators with the learned potential PET-MAD (135 atoms): 630 s on 16 vCPUs (AMD EPYC).", "rev-vdW-DF2 search for a saddle and its ends in our DFT code, with the learned potential PET-MAD choosing the steps (135 atoms): 2,052 s on 16 vCPUs (Intel Xeon).", "r²SCAN+rVV10 single point on a slab in our DFT code, with a search for lower electronic states, 2 runs (130 to 135 atoms): 488 to 556 s each on 16 vCPUs (AMD EPYC, Intel Xeon).", "optB88-vdW single point on a slab in our DFT code, with a search for lower electronic states, 2 runs (130 to 135 atoms): 99 to 232 s each on 16 vCPUs (AMD EPYC, Intel Xeon).", "RPBE single point on a slab in our DFT code, with a search for lower electronic states, 2 runs (130 to 135 atoms): 92 to 184 s each on 16 vCPUs (AMD EPYC, Intel Xeon).", "rev-vdW-DF2 force constants of an adsorbate by finite differences in our DFT code (135 atoms): 1,226 s on 16 vCPUs (AMD EPYC)."]}